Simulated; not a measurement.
{"material": "amorphous Si₀.₈Al₀.₂O₁.₆₃N₀.₁₈ on GaN", "family": "amorphous insulators on GaN and silicon carbide", "design": {"channel": "GaN", "host": "Si", "guest": "Al", "share": 0.2, "nitrogen": 0.1}, "what": "one cell of amorphous Si₀.₈Al₀.₂O₁.₆₃N₀.₁₈", "formula": "Al8N8O68Si34", "method": "Quenched from the melt with the learned potential PET-MAD, which also gave the vibrations, and relaxed with its cell in r²SCAN (our DFT code). The gap with vibrations is from one snapshot, so its difference from the gap at rest is noisy. A gap is at Γ. It passes over one filled level for every 20 anions, and up to as many empty ones that are spread over fewer than ten atoms. The optical permittivity is from r²SCAN in VASP.", "check_against_measurements": {"summary": "Barriers for holes were compared with 18 photoemission values from three groups, mostly of simple oxides on GaN. A change of insulator within one group's values was 0.63 eV off, against 1.03 eV for predicting no change, but among the metal oxides alone it was hardly better than predicting no change. Barriers for electrons failed the same check (1.6 eV off, no better than no change), and oxynitrides, the interface's own dipole and the other properties are unchecked.", "properties": {"barrier for holes": {"bar": "missed, with an error in a change of 0.63 eV, where 0.5 was allowed and predicting no change gives 1.03", "least_change_taken_as_resolved": "0.65 eV"}}, "failed": {"barrier for electrons": "an error in a change of 1.63 eV, against a bar of 0.50 and 1.60 for predicting no change"}}, "known_limit": "Against 12 measured cases on GaN and SiC, ten of this method's conduction edges were within about 0.8 eV, as often high as low. MgO's was about 3 eV too low, and that of an oxide of Al and Ti 1.5 eV too high. So a change in the barrier for electrons between insulators was no better than predicting none.", "caveats": ["By our own rule, a cell is partly crystallised if its cations' strongest Bragg peak is over half a perfect crystal's. Glassy ones have 0.15 to 0.4 of it, and some lie between.", "The hybrid's gaps of these glasses can miss those of real films by about 2 eV either way. Silica's is 9.9 eV against a measured 8.9 (Afanas'ev and Stesmans, 2000), and MgO's barriers on GaN are 2.3 eV for holes and 0.1 for electrons, against a measured 1.2 and 2.8 (Supardan and colleagues, 2019)."], "quench_ps": 14.1, "partly_crystallised": false, "density_g_cm3": 2.463, "optical_permittivity_zz": 2.412, "gap_ev": {"r2scan": 5.019, "hse06": 6.116, "dielectric_dependent_pbe0": 8.517, "dielectric_dependent_pbe0_with_vibrations": 8.428}, "cations": {"Al": {"anions_around": 3.75, "median_bond_angstrom": 1.722}, "Si": {"anions_around": 4.0, "median_bond_angstrom": 1.628}}, "largest_force_left_ev_angstrom": 0.021, "structure_from_learned_potential": {"lattice_angstrom": [[11.695, 0.0, 0.0], [0.0, 11.695, 0.0], [0.0, 0.0, 11.695]], "sites_fractional": [["N", 0.86, 0.0926, 0.9814], ["O", 0.6499, 0.2018, 0.4361], ["N", 0.569, 0.9435, 0.1269], ["O", 0.1893, 0.8572, 0.4435], ["O", 0.6413, 0.7029, 0.4768], ["O", 0.0014, 0.3804, 0.3334], ["O", 0.8668, 0.7227, 0.026], ["Si", 0.0349, 0.6373, 0.7521], ["O", 0.3665, 0.2862, 0.9286], ["O", 0.8073, 0.8271, 0.4367], ["O", 0.1996, 0.0985, 0.7572], ["N", 0.5882, 0.4129, 0.5272], ["O", 0.4647, 0.4999, 0.7383], ["O", 0.6165, 0.703, 0.094], ["Si", 0.3008, 0.7004, 0.139], ["O", 0.5042, 0.5627, 0.9491], ["Si", 0.4855, 0.7824, 0.7907], ["Si", 0.2412, 0.7518, 0.8912], ["O", 0.2239, 0.4063, 0.2541], ["O", 0.0296, 0.9803, 0.8429], ["O", 0.1169, 0.1826, 0.3343], ["Si", 0.379, 0.2572, 0.0624], ["Si", 0.5806, 0.0722, 0.0648], ["Si", 0.9107, 0.6342, 0.2717], ["Si", 0.6675, 0.0721, 0.4783], ["O", 0.8187, 0.2998, 0.0976], ["Si", 0.2382, 0.8833, 0.3131], ["O", 0.7483, 0.8107, 0.6522], ["O", 0.5355, 0.7127, 0.6837], ["Al", 0.6914, 0.9689, 0.2216], ["Si", 0.0035, 0.4091, 0.8564], ["Si", 0.8656, 0.6144, 0.9361], ["O", 0.9758, 0.8886, 0.5565], ["O", 0.7867, 0.933, 0.8439], ["O", 0.7747, 0.6647, 0.294], ["O", 0.2462, 0.2242, 0.0939], ["Al", 0.1095, 0.3203, 0.2596], ["O", 0.2925, 0.4871, 0.8715], ["N", 0.3685, 0.704, 0.8356], ["O", 0.6307, 0.0761, 0.9372], ["Si", 0.7825, 0.2881, 0.744], ["O", 0.9774, 0.2352, 0.4998], ["Al", 0.5768, 0.4296, 0.683], ["N", 0.9064, 0.6814, 0.8095], ["O", 0.7, 0.1111, 0.1518], ["Al", 0.4674, 0.9882, 0.6292], ["O", 0.0548, 0.5001, 0.766], ["O", 0.049, 0.3177, 0.1171], ["O", 0.8295, 0.6248, 0.5535], ["Si", 0.5351, 0.8052, 0.1433], ["Si", 0.3505, 0.4459, 0.2314], ["Si", 0.7584, 0.0619, 0.8809], ["Al", 0.0439, 0.056, 0.2646], ["O", 0.9802, 0.622, 0.3918], ["O", 0.0841, 0.1139, 0.0107], ["O", 0.4175, 0.4221, 0.3514], ["O", 0.7982, 0.3684, 0.4115], ["Si", 0.2689, 0.1784, 0.663], ["O", 0.1646, 0.8969, 0.6688], ["O", 0.2965, 0.2981, 0.7289], ["Si", 0.1016, 0.18, 0.4767], ["Si", 0.9331, 0.3575, 0.4471], ["O", 0.1672, 0.976, 0.244], ["O", 0.6116, 0.9902, 0.365], ["O", 0.3474, 0.5763, 0.18], ["O", 0.2009, 0.2354, 0.5533], ["Si", 0.7638, 0.7429, 0.5371], ["Al", 0.8178, 0.807, 0.7799], ["O", 0.9907, 0.9117, 0.0562], ["O", 0.4586, 0.9113, 0.7539], ["O", 0.9096, 0.5258, 0.1915], ["O", 0.5884, 0.7667, 0.8863], ["O", 0.4746, 0.8645, 0.5072], ["Si", 0.4075, 0.561, 0.847], ["O", 0.4727, 0.1557, 0.0807], ["Al", 0.5011, 0.7153, 0.5452], ["O", 0.2331, 0.8923, 0.8792], ["Si", 0.1591, 0.9688, 0.7885], ["O", 0.4075, 0.7809, 0.1014], ["O", 0.4156, 0.3656, 0.1377], ["Si", 0.6096, 0.6516, 0.9649], ["O", 0.8009, 0.0399, 0.4868], ["O", 0.8025, 0.8883, 0.1772], ["O", 0.5983, 0.04, 0.5885], ["Si", 0.2677, 0.3513, 0.8535], ["O", 0.7269, 0.5897, 0.9292], ["Si", 0.1124, 0.916, 0.5427], ["O", 0.3703, 0.0984, 0.6165], ["O", 0.9074, 0.3277, 0.7923], ["Si", 0.8894, 0.9364, 0.4572], ["O", 0.1368, 0.703, 0.8159], ["Si", 0.1264, 0.2445, 0.0236], ["O", 0.7626, 0.1559, 0.7805], ["O", 0.7722, 0.2844, 0.6054], ["N", 0.5576, 0.7836, 0.2904], ["N", 0.1272, 0.327, 0.902], ["O", 0.93, 0.1252, 0.1955], ["O", 0.0423, 0.656, 0.6131], ["O", 0.2417, 0.7608, 0.2484], ["Si", 0.498, 0.8929, 0.3702], ["Si", 0.6978, 0.3203, 0.4937], ["Si", 0.9606, 0.5886, 0.5234], ["Si", 0.5068, 0.4913, 0.4292], ["O", 0.1109, 0.0497, 0.5134], ["Al", 0.9178, 0.4122, 0.1], ["O", 0.6763, 0.3723, 0.7747], ["N", 0.9359, 0.4871, 0.9609], ["Si", 0.9884, 0.0216, 0.9707], ["O", 0.9633, 0.9693, 0.351], ["O", 0.2236, 0.7049, 0.0229], ["O", 0.3744, 0.9301, 0.3232], ["Si", 0.6455, 0.6717, 0.3329], ["Si", 0.9058, 0.8191, 0.1177], ["O", 0.9665, 0.4528, 0.5425], ["O", 0.4395, 0.5961, 0.4894], ["Si", 0.8329, 0.1648, 0.108], ["O", 0.5913, 0.5464, 0.3303], ["O", 0.9707, 0.7462, 0.2152]]}, "structure_after_r2scan": {"lattice_angstrom": [[11.661, 0.304, -0.048], [0.304, 11.546, 0.033], [-0.048, 0.033, 11.878]], "sites_fractional": [["N", 0.8596, 0.0914, 0.9835], ["O", 0.648, 0.2072, 0.4351], ["N", 0.5756, 0.9405, 0.1248], ["O", 0.1957, 0.8509, 0.4437], ["O", 0.6446, 0.7063, 0.4758], ["O", 0.0043, 0.3818, 0.3416], ["O", 0.8673, 0.7215, 0.026], ["Si", 0.0343, 0.6355, 0.7544], ["O", 0.3638, 0.2789, 0.9323], ["O", 0.8151, 0.8261, 0.4392], ["O", 0.193, 0.1015, 0.7518], ["N", 0.5868, 0.4186, 0.5275], ["O", 0.4539, 0.4911, 0.7378], ["O", 0.6128, 0.6963, 0.0914], ["Si", 0.3022, 0.7051, 0.1363], ["O", 0.5057, 0.5574, 0.9443], ["Si", 0.4791, 0.7766, 0.7856], ["Si", 0.2377, 0.7526, 0.8894], ["O", 0.222, 0.4112, 0.2531], ["O", 0.0283, 0.9856, 0.8417], ["O", 0.1196, 0.1836, 0.335], ["Si", 0.3761, 0.2543, 0.0653], ["Si", 0.5841, 0.0704, 0.0641], ["Si", 0.9155, 0.6292, 0.2741], ["Si", 0.6637, 0.0743, 0.4757], ["O", 0.8142, 0.3025, 0.095], ["Si", 0.2398, 0.8823, 0.3148], ["O", 0.7439, 0.8156, 0.6489], ["O", 0.5356, 0.7017, 0.683], ["Al", 0.6942, 0.9664, 0.2217], ["Si", 0.0029, 0.4059, 0.8578], ["Si", 0.8645, 0.6156, 0.9348], ["O", 0.983, 0.8931, 0.557], ["O", 0.7845, 0.9357, 0.842], ["O", 0.7785, 0.6643, 0.2965], ["O", 0.2464, 0.22, 0.0986], ["Al", 0.1108, 0.3243, 0.2611], ["O", 0.2906, 0.4855, 0.8791], ["N", 0.3637, 0.701, 0.8307], ["O", 0.6306, 0.0818, 0.9384], ["Si", 0.7853, 0.2925, 0.7426], ["O", 0.9737, 0.2266, 0.4964], ["Al", 0.5757, 0.4387, 0.6795], ["N", 0.9032, 0.6805, 0.8091], ["O", 0.6997, 0.1105, 0.1502], ["Al", 0.4668, 0.99, 0.6243], ["O", 0.0575, 0.4963, 0.7712], ["O", 0.0471, 0.3151, 0.1215], ["O", 0.832, 0.6238, 0.5568], ["Si", 0.5357, 0.8047, 0.1431], ["Si", 0.3486, 0.4477, 0.2303], ["Si", 0.7587, 0.0662, 0.8826], ["Al", 0.0414, 0.0595, 0.2701], ["O", 0.9819, 0.6177, 0.396], ["O", 0.0847, 0.1093, 0.0148], ["O", 0.4193, 0.4282, 0.3482], ["O", 0.7972, 0.3706, 0.4155], ["Si", 0.2626, 0.1839, 0.6639], ["O", 0.1688, 0.8956, 0.669], ["O", 0.287, 0.3009, 0.7335], ["Si", 0.1043, 0.1801, 0.4749], ["Si", 0.9327, 0.3558, 0.4497], ["O", 0.1648, 0.9763, 0.2454], ["O", 0.6104, 0.9922, 0.3629], ["O", 0.3493, 0.5766, 0.1742], ["O", 0.1934, 0.243, 0.5544], ["Si", 0.7653, 0.7457, 0.5367], ["Al", 0.8132, 0.8092, 0.7759], ["O", 0.9958, 0.9029, 0.0511], ["O", 0.4524, 0.9067, 0.7427], ["O", 0.9127, 0.5208, 0.1936], ["O", 0.5779, 0.7658, 0.8851], ["O", 0.4773, 0.869, 0.5048], ["Si", 0.4038, 0.5553, 0.8473], ["O", 0.4719, 0.1513, 0.0857], ["Al", 0.5045, 0.718, 0.5452], ["O", 0.2318, 0.8946, 0.8773], ["Si", 0.1567, 0.9717, 0.7848], ["O", 0.4063, 0.7871, 0.1038], ["O", 0.4119, 0.3624, 0.1386], ["Si", 0.6053, 0.6491, 0.9628], ["O", 0.7982, 0.04, 0.4867], ["O", 0.8113, 0.8889, 0.1782], ["O", 0.5946, 0.043, 0.5832], ["Si", 0.2639, 0.3498, 0.8588], ["O", 0.7273, 0.5919, 0.9273], ["Si", 0.1198, 0.9143, 0.5423], ["O", 0.3684, 0.1052, 0.6174], ["O", 0.911, 0.3266, 0.7899], ["Si", 0.8928, 0.9367, 0.4583], ["O", 0.1316, 0.7042, 0.8188], ["Si", 0.1257, 0.2397, 0.0286], ["O", 0.7613, 0.1628, 0.7851], ["O", 0.7729, 0.281, 0.6062], ["N", 0.5605, 0.7849, 0.2888], ["N", 0.1266, 0.3229, 0.9086], ["O", 0.9275, 0.1254, 0.1962], ["O", 0.0428, 0.6511, 0.6167], ["O", 0.2446, 0.7608, 0.2479], ["Si", 0.4993, 0.8954, 0.3688], ["Si", 0.6984, 0.3218, 0.4954], ["Si", 0.9641, 0.5844, 0.5266], ["Si", 0.5062, 0.4967, 0.4258], ["O", 0.1253, 0.0484, 0.5103], ["Al", 0.9139, 0.4111, 0.0978], ["O", 0.6818, 0.3869, 0.7693], ["N", 0.9355, 0.4846, 0.9613], ["Si", 0.9914, 0.0188, 0.9716], ["O", 0.9652, 0.9715, 0.3548], ["O", 0.2254, 0.7103, 0.0211], ["O", 0.3729, 0.9323, 0.3232], ["Si", 0.6493, 0.67, 0.3352], ["Si", 0.9122, 0.8145, 0.1158], ["O", 0.9687, 0.4465, 0.5464], ["O", 0.4391, 0.608, 0.4813], ["Si", 0.83, 0.1649, 0.1074], ["O", 0.5964, 0.5457, 0.3323], ["O", 0.9767, 0.7365, 0.2135]]}, "run_times": ["r²SCAN and HSE06 on the channel's crystal in our DFT code (4 atoms): 11 s on 16 vCPUs (Intel Xeon).", "melt, quench and vibrations of the glass with PET-MAD, 6 runs (118 atoms): 1,769 to 3,896 s each on 4 vCPUs (AMD EPYC).", "r²SCAN relaxation of the glass in our DFT code, 6 runs (118 atoms): 90 to 330 s each on 16 vCPUs (AMD EPYC, Intel Xeon).", "levels of the glass in our DFT code, once with HSE06 and twice with dielectric-dependent PBE0, 6 runs (118 atoms): 316 to 517 s each on 16 vCPUs (AMD EPYC, Intel Xeon).", "melt and quench of the insulator on the channel with PET-MAD, 10 runs (303 atoms): 811 to 2,519 s each on 16 vCPUs (AMD EPYC, Intel Xeon).", "r²SCAN relaxation of the stack in our DFT code, 10 runs (393 atoms): 406 to 1,847 s each on 16 vCPUs (AMD EPYC, Intel Xeon)."]}